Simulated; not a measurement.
{"formula": "MgCuAs", "space_group": "P4/nmm", "property": "self-trapping of a carrier as a small polaron", "of": {"carrier": "hole"}, "method": {"name": "r²SCAN supercell at one k-point, searched from several distortions in PBEsol, with the carrier's self-interaction avoided by taking its energy from an orbital of the distorted, neutral cell and its forces from a run with a twentieth of it", "program": "VASP 6.6.1, with our DFT code for the permittivities", "known_error": "In 34 cases in oxides and halides, of which only three were free holes, it agreed with measurement on whether a carrier traps itself."}, "notes": ["The supercell has 48 atoms, and its images lie 10.1 Å apart. In that cell, at one mean-value k-point, away from Γ, VASP relaxed three starting distortions with PBEsol, in which none bound the hole, and then the likeliest of them with r²SCAN. In r²SCAN, at that k-point, the undistorted cell's highest filled orbital is 52% on Cu and 44% on As, counting only what lies within spheres about the atoms.", "A starting distortion around a single atom was calculated for Cu and As, and for no other element.", "The remaining notes are on the crystal's structure and ground state.", "A real form can lie above another if it is made at high pressure or temperature. DFT can also misrank two forms, as r²SCAN puts rutile above anatase, and hcp Co above bcc."], "caution": "The crystal's structure or ground state is in some doubt; see the notes after the results.", "structure": {"origin_choice": 2, "cell": {"a": 3.961, "c": 6.266}, "sites": [["Mg", "2c", 0.25, 0.25, 0.3209], ["Cu", "2a", 0.75, 0.25, 0], ["As", "2c", 0.25, 0.25, 0.7466]], "relaxed_in": "r²SCAN", "starting_structure": "a calculated one from the Materials Project"}, "values": {"trapping_energy_eV": 0.0}, "ground_state": {"method": "r²SCAN", "program": "our DFT code", "energy_above_hull_meV_per_atom": 22, "magnetic_order": "none"}, "notes_on_the_results": {"notes": ["No self-trapped hole was found. From the likeliest starting structure it spread too far to count as localised in both functionals, even when the forces that it exerts on the atoms were artificially increased. So the trapping energy is given as 0. A large polaron, wider than the cell, isn't ruled out.", "The remaining notes are on the crystal's structure and ground state.", "Another structure of this formula, in space group Pnma, lies 7 meV per atom below the crystal.", "In r²SCAN, a gap as narrow as this crystal's is often half the real one, or less."]}, "run_times": {"this_property": ["Our DFT code, r²SCAN single point (6 atoms, 96 k-points): 6 s on 4 vCPUs (AMD EPYC).", "Our DFT code, r²SCAN DFPT permittivity and Born charges with their ground state (6 atoms, 108 k-points): 3.4 min on 4 vCPUs (AMD EPYC).", "Our DFT code, r²SCAN DFPT Γ-point phonons with their ground state (6 atoms, 108 k-points): 4.2 min on 4 vCPUs (AMD EPYC)."]}}